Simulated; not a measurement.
{"formula": "Sr2NiO4", "space_group": "Fd-3m", "property": "magnetic ground state among collinear orders", "method": {"name": "r²SCAN+U (U = 2.4 eV on Ni)", "program": "dft", "known_error": "On oxides and halides with a U in our tests, it told rightly whether a magnet has a net moment or is an antiferromagnet in 158 of 184, missed measured ordered moments by 0.3 μB on average, and gave an order to 10 of 11 that really have none."}, "notes": ["The moments are spins alone, and a site's is that within a sphere whose radius is about 0.4 of its atom's shortest bond."], "caution": "Some of these results are doubtful; see the notes after them.", "values": {"magnetic_order": "ferromagnetic", "kind_of_order_is_decided_in_this_method": true, "net_moment_μB_per_formula_unit": 4.0, "magnetisation_T": 0.43, "site_moments_μB": {"Ni": 2.02, "O": 0.4}, "spin_polarisation_at_fermi_level_percent": -100, "whole_band_gap_of_the_insulating_spin_eV": 3.01, "list_of_orders": [{"order": "parallel spins", "energy_meV_per_magnetic_atom": 0}, {"order": "spins opposed in 1/4 of the Ni–Ni pairs at 4.12 Å", "energy_meV_per_magnetic_atom": 21}, {"order": "spins opposed in half of the Ni–Ni pairs at 4.12 Å", "energy_meV_per_magnetic_atom": 51}, {"order": "spins opposed in 3/4 of the Ni–Ni pairs at 4.12 Å", "energy_meV_per_magnetic_atom": 65}, {"order": "spins opposed in all of the Ni–Ni pairs at 4.12 Å", "energy_meV_per_magnetic_atom": 117}]}, "structure": {"origin_choice": 2, "cell": {"a": 9.508}, "sites": [["Sr", "16c", 0, 0, 0], ["Ni", "8b", 0.375, 0.375, 0.375], ["O", "32e", 0.2619, 0.2619, 0.2619]], "relaxed_in": "r²SCAN+U (U = 2.4 eV on Ni)", "starting_structure": "a calculated one from the Open Quantum Materials Database"}, "ground_state": {"method": "r²SCAN+U", "program": "dft", "energy_above_hull_meV_per_atom": 444}, "notes_on_the_results": {"notes": ["By their coarse meshes of k-points, the list's energies can be several meV off.", "The polarisation is averaged over about 0.1 eV, and is negative since it favours the minority spin.", "Another structure of this formula, one built by analogy with a form of Sr₂FeO₄, in space group I4/mmm, lies 411 meV per atom below the crystal.", "This is the lowest state found from 14 collinear starts. The list's distances and energies, per Ni, are from rougher runs with fewer k-points, on the structure relaxed from parallel spins. With the two compared states relaxed and with the full k-points, the best other state lies 18.7 meV per Ni higher. The list leaves out the state without moments, which lies at +1611.", "The Ni ions lie on a symmetry axis and, by a rough count from the net moment, may have their d level partly filled. Uniform strains that split it led to no clearly lower state, but no run started from a Jahn–Teller distortion that alternates from ion to ion. So r²SCAN+U could have missed a gap that needs such a distortion, or an order of the orbitals or charges.", "The electrons with a U may settle in several states, and this is the lowest that a search found in this cell.", "It is a half-metal, with its gap in the majority spin.", "The crystal comes out as a metal with its U, which suits insulators: a U favours moments, and an order of charges or orbitals that would open a gap can be missed."]}}